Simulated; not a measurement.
{"formula": "CsK2CdH5", "space_group": "I4/mcm", "property": "relaxed structure and formation energy", "method": {"name": "r²SCAN", "program": "dft", "known_error": "On compounds other than oxides and halides in our tests, it missed measured formation enthalpies by 0.06 eV per atom and volumes by 1.6% on average. Its competing phases and elements may have used any of our builds. Put on one zero, their energies agreed within 0.13 meV per atom in nine of ten, but about one magnetic run in fifty ended in another state."}, "notes": ["A learned potential took the relaxation's first steps, and DFT finished it. No distortion of lower symmetry was looked for, except any that an order of spins or orbitals brings, so the crystal may be unstable against one.", "The hull is built from a list of measured and predicted phases of these elements, in the same method. Most of those were relaxed by a learned potential and then loosely by DFT, which in a few left the potential's cell as it was.", "The formation energy leaves out zero-point energy, which matters with so much hydrogen.", "A label such as H1 counts that element's sites, in the structure's order.", "The formation energy is relative to bcc Cs, bcc K, hcp Cd and H₂ molecules.", "Our list of phases has no other structure of this formula, so none was compared.", "The gap in r²SCAN is typically 20 to 30% too narrow, by our tests."], "values": {"formation_energy_eV_per_atom": -0.254, "energy_above_hull_meV_per_atom": 6, "cohesive_energy_eV_per_atom": 1.93, "band_gap_eV": 3.26, "gap_is_direct": false, "least_direct_gap_eV": 3.28, "density_g_per_cm3": 2.94, "volume_Å3_per_atom": 20.63, "magnetic_order": "none", "dimensions_of_bonding": 3, "is_polar": false, "nearest_neighbours_Å": {"Cd–H": 1.84, "K–H": 2.82, "Cs–H": 3.02}, "neighbours": {"Cs": "10 H (2 at 3.02 and 8 at 3.29 Å)", "K": "8 H (2 at 2.82, 2 at 2.88 and 4 at 3.09 Å)", "Cd": "4 H at 1.84 Å [CdH₄ tetrahedron, angles 102 to 113°]", "H1": "4 K at 2.88 Å and 2 Cs at 3.02 Å", "H2": "1 Cd at 1.84 Å, 3 K (1 at 2.82 and 2 at 3.09 Å) and 2 Cs at 3.29 Å"}, "shortest_distances_of_other_pairs_Å": {"K–Cd": 3.62, "Cs–Cd": 3.92}, "lowest_mixture_of_other_formulas": [{"formula": "K3CdH5", "space_group": "I4/mcm", "share_of_atoms": 0.5, "formation_energy_eV_per_atom": -0.251, "structure_is_by_analogy": true}, {"formula": "Cs2CdH4", "space_group": "Pnma", "share_of_atoms": 0.389, "formation_energy_eV_per_atom": -0.262, "structure_is_by_analogy": true}, {"formula": "KH", "space_group": "Fm-3m", "share_of_atoms": 0.111, "formation_energy_eV_per_atom": -0.292, "structure_is_from": "the Materials Project"}], "energy_above_that_mixture_meV_per_atom": 6}, "structure": {"cell": {"a": 7.842, "c": 12.077}, "sites": [["Cs", "4a", 0, 0, 0.25], ["K", "8h", 0.1809, 0.6809, 0], ["Cd", "4b", 0, 0.5, 0.25], ["H", "4c", 0, 0, 0], ["H", "16l", 0.1288, 0.6288, 0.3455]], "relaxed_in": "r²SCAN", "before_relaxation": {"source": "a calculated one from the Alexandria database", "space_group": "I4/mcm", "cell": {"a": 7.838, "c": 12.092}, "sites": [["Cs", "4a", 0, 0, 0.25], ["K", "8h", 0.1818, 0.6818, 0], ["Cd", "4b", 0, 0.5, 0.25], ["H", "4c", 0, 0, 0], ["H", "16l", 0.13, 0.63, 0.3459]]}}, "notes_on_the_results": {"notes": ["No moments survive from a start with parallel spins.", "The band gap is indirect, from Γ to a point near k = (0.33, 0, 0). At their nearest, the two edges' k-points lie 0.27 Å⁻¹ apart. The least direct gap lies at Γ. Here k is in the reciprocal axes of the conventional cell."]}, "run_times": {"relaxation_and_ground_state": ["The learned potential PET-MAD, first guess at the structure, which DFT may not use (18 atoms): 13 s on 4 vCPUs (AMD EPYC).", "r²SCAN single point, 2 runs (18 atoms): 15 s (5×5×5 k-mesh) and 18 s (3×3×3 k-mesh, spin-polarised) on 4 vCPUs (Intel Xeon).", "r²SCAN relaxation (18 atoms, 3×3×3 k-mesh, 5 steps): 11 s on 4 vCPUs (Intel Xeon).", "r²SCAN single point with band energies, 2 runs (18 atoms, 3×3×3 k-mesh): 10 s (bands at 11 k-points) and 16 s (bands at 29 k-points) on 4 vCPUs (Intel Xeon).", "Together these used 5.5 vCPU-minutes."]}}